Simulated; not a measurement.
{"formula": "DyAuGe", "space_group": "P6_3mc", "property": "Seebeck coefficient against doping and temperature", "of": {"carriers": "electrons"}, "method": {"name": "Boltzmann equation at a constant relaxation time, on HSE06's bands without spin–orbit coupling, as our own script fitted them to its levels and r²SCAN's", "program": "Our DFT code and BoltzTraP2 26.3.1", "known_error": "In our tests on five undoped semimetals at 300 K, it had the wrong sign in two, and missed the measured coefficients by 8 to 79 μV/K, while it gave another, Fe₂VAl, a false gap of about 1 eV. In later tests with our DFT code on ScAs and WSi₂, whose bands overlap by over 1 eV, it had the right signs, and missed their small coefficients by up to 7 μV/K. Our only test on a doped crystal whose bands overlap by over 0.1 eV in r²SCAN was Cu₃SbSe₄, which is really a semiconductor, and there it missed measured coefficients by up to 370 μV/K. Those tests were with spin–orbit coupling."}, "notes": ["BoltzTraP2 interpolated the bands from 719 k-points that symmetry leaves distinct, and misses further points near the edges by about 2 meV.", "Each mass is that of one parabolic band with as many electrons and the same conductivity or Seebeck coefficient. Those are of the electrons alone, and count the undoped crystal's own among them.", "The values without an axis are for grains of all orientations side by side.", "While one sign of carrier conducts, the coefficient depends on how the relaxation time changes with energy, and not on its length. The second set of values has scattering in proportion to the density of states, which in doped crystals missed measurements by more, nearly always falling short, and sometimes had the wrong sign. Among undoped semimetals it had the measured sign in CoSi, NbP, NbAs, TaAs and ScAs, but on r²SCAN's bands not in Fe₂VAl.", "Doping only moves the Fermi level in the static crystal's bands, which is crude at 10²¹ per cm³. Phonon drag and polarons are left out, and whether the crystal can be so doped or so heated isn't calculated.", "The remaining notes are on the crystal's structure and ground state.", "Dy is calculated as trivalent, with its 4f electrons held in the core, so their moment and levels are left out. Its PAW file is pslibrary's, regenerated with an added f projector that was set by agreement with VASP.", "The ground state's values with spin–orbit coupling are our DFT code's without it, plus the changes that VASP finds in r²SCAN, since our DFT code can't add it with our PAW files that hold 4f electrons in the core."], "caution": "Some of these results are doubtful; see the notes after them.", "values": {"net_doping_per_cm3": [1e+18, 1e+19, 1e+20, 1e+21], "seebeck_coefficient_microvolt_per_K": {"300 K": [-24, -25, -34, -52], "600 K": [-27, -28, -41, -78], "900 K": [-21, -23, -34, -84]}, "seebeck_coefficient_with_scattering_by_density_of_states_microvolt_per_K": {"300 K": [116, 118, 124, 39], "600 K": [75, 77, 93, 129], "900 K": [51, 52, 63, 120]}, "seebeck_coefficient_by_axis_microvolt_per_K": {"a": {"300 K": [-23, -24, -33, -50], "600 K": [-24, -26, -37, -70], "900 K": [-18, -19, -29, -71]}, "c": {"300 K": [-32, -33, -41, -64], "600 K": [-40, -43, -60, -116], "900 K": [-40, -42, -62, -137]}}, "conductivity_over_relaxation_time_1e18_per_ohm_m_s": {"300 K": [33, 33, 35, 62], "600 K": [36, 37, 38, 60], "900 K": [41, 41, 42, 59]}, "conductivity_over_relaxation_time_by_axis_1e18_per_ohm_m_s": {"a": {"300 K": [42, 42, 45, 79], "600 K": [47, 47, 49, 75], "900 K": [52, 52, 53, 72]}, "c": {"300 K": [14, 14, 16, 29], "600 K": [16, 16, 17, 31], "900 K": [20, 20, 20, 34]}}, "undoped_seebeck_coefficient_microvolt_per_K": {"300 K": -24, "600 K": -26, "900 K": -21}, "undoped_seebeck_coefficient_with_scattering_by_density_of_states_microvolt_per_K": {"300 K": 116, "600 K": 75, "900 K": 51}, "undoped_seebeck_coefficient_by_axis_microvolt_per_K": {"a": {"300 K": -23, "600 K": -24, "900 K": -18}, "c": {"300 K": -32, "600 K": -40, "900 K": -40}}, "undoped_conductivity_over_relaxation_time_1e18_per_ohm_m_s": {"300 K": 33, "600 K": 36, "900 K": 41}, "undoped_conductivity_over_relaxation_time_by_axis_1e18_per_ohm_m_s": {"a": {"300 K": 42, "600 K": 47, "900 K": 52}, "c": {"300 K": 14, "600 K": 16, "900 K": 20}}, "undoped_carriers_of_each_sign_per_cm3": {"300 K": 1.4e+20, "600 K": 1.8e+20, "900 K": 2.3e+20}, "fermi_level_above_the_conduction_band_bottom_eV": {"300 K": [0.02, 0.03, 0.04, 0.13], "600 K": [-0.02, -0.02, 0.0, 0.11], "900 K": [-0.07, -0.07, -0.05, 0.07]}, "conductivity_mass_in_electron_masses": {"300 K": [0.57, 0.57, 0.59, 0.69], "600 K": [0.68, 0.68, 0.69, 0.77], "900 K": [0.8, 0.8, 0.8, 0.87]}, "seebeck_mass_in_electron_masses": {"300 K": [2.3, 2.3, 2.4, 3.1], "600 K": [2.7, 2.7, 2.8, 2.9], "900 K": [2.8, 2.8, 2.8, 2.8]}, "highest_power_factor_over_relaxation_time_1e10_W_per_m_K2_s": {"300 K": 17, "600 K": 36, "900 K": 42}, "doping_at_that_power_factor_per_cm3": {"300 K": 1e+21, "600 K": 1e+21, "900 K": 1e+21}, "seebeck_coefficient_at_that_power_factor_microvolt_per_K": {"300 K": -52, "600 K": -78, "900 K": -84}, "overlap_of_these_bands_eV": 0.58}, "structure": {"cell": {"a": 4.423, "c": 7.336}, "sites": [["Dy", "2a", 0, 0, 0], ["Au", "2b", "1/3", "2/3", 0.2115], ["Ge", "2b", "1/3", "2/3", 0.792]], "relaxed_in": "r²SCAN", "starting_structure": "a calculated one from the Materials Project"}, "ground_state": {"method": "r²SCAN", "program": "our DFT code", "energy_above_hull_meV_per_atom": 0, "magnetic_order_without_4f_moments": "none"}, "notes_on_the_results": {"notes": ["The bands are r²SCAN's, corrected by a fit to HSE06's own levels at 98 k-points. Near the edges the fit misses a point that is left out of it by about 21 meV, on average.", "The bands have an overlap of 0.58 eV, against an overlap of 0.42 eV in r²SCAN. A narrow gap or an overlap can change much with the method, and these results with it. The 4f electrons of Dy are held in the core. That leaves out their moments, which would scatter the carriers, and their levels, which may lie in the gap and trap them.", "Within 0.3 eV of their bottom, the conduction bands have minima at M (3 valleys) and at a point near k = (0, 0, 0.23) (2 valleys, 0.09 eV higher). Here k is in the reciprocal axes of the conventional cell. Near the conduction band's bottom the fit misses one of HSE06's own levels by 34 meV, so a valley there may be only the fit's, and the electrons' masses and coefficients may be well off. Valleys with a barrier of under 15 meV between them count as one.", "These bands leave out spin–orbit coupling, which our DFT code can't give with the PAW files that we made to hold 4f in the core. It would change the coefficient wherever it splits or moves a band's edge. In VASP's r²SCAN, the bands have an overlap of 0.41 eV with it, and an overlap of 0.42 eV without.", "If the real crystal has a gap, even HSE06 may leave it too narrow or closed, since the structure was relaxed without one, which can move the bonds that set it.", "The undoped crystal's own electrons and holes change the coefficient by 10 μV/K or more up to 10²¹ per cm³ at 300 K, up to 10²¹ at 600 K and up to 10²¹ at 900 K, and the second set's often at heavier doping and lower temperature too. Those values hang on the overlap, and on giving electrons and holes the same relaxation time.", "The undoped values hang on the overlap, and the coefficient above all on the assumption that electrons and holes have the same relaxation time. At 300, 600 and 900 K the two sets disagree even in its sign, so the bands alone don't settle it.", "The highest power factor is sought among the dopings of 10¹⁷ to 10²¹ per cm³ that give the coefficient the carriers' own sign, and leave the Fermi level within 0.5 eV of the overlap. At 300, 600 and 900 K it is still rising at one of those limits. At 300, 600 and 900 K its coefficient is under 100 μV/K in size, so the carriers' own conduction of heat would leave a poor thermoelectric.", "The remaining notes are on the crystal's structure and ground state.", "Learned potentials relaxed some other structures of this formula and put them higher, and DFT didn't calculate them, so one may still be lower."]}, "run_times": {"this_property": ["Our DFT code, r²SCAN single point with band energies, 8 runs (6 atoms, 600 k-points): from 12 s (bands at 10 k-points) to 29 s (bands at 241 k-points) on 4 vCPUs (AMD EPYC), summing to 2.5 min.", "Gaussian-process model of a hybrid's correction to the bands, 5 runs: 2 to 3 s each on 4 vCPUs (Intel Xeon), summing to 12 s.", "Our DFT code, HSE06 single point with band energies, 4 runs (6 atoms, 75 k-points, light settings): from 79 s (bands at 20 k-points) to 3.6 min (bands at 28 k-points) on 16 vCPUs, summing to 9.0 min.", "BoltzTraP2, band interpolation and Boltzmann transport (6 atoms, 10 bands, 719 irreducible k-points): 31 s on 4 vCPUs (Intel Xeon).", "BoltzTraP2, band interpolation and search for valleys (6 atoms, 10 bands, 719 irreducible k-points): 27 s on 4 vCPUs (Intel Xeon).", "Together these used 2.7 vCPU-hours."]}}